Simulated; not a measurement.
{"formula": "Na4In3GaS8", "space_group": "R-3m", "property": "relaxed structure and formation energy", "method": {"name": "r²SCAN", "program": "dft", "known_error": "On compounds other than oxides and halides in our tests, it missed measured formation enthalpies by 0.06 eV per atom and volumes by 1.6% on average. Its competing phases and elements may have used any of our builds. Put on one zero, their energies agreed within 0.13 meV per atom in nine of ten, but about one magnetic run in fifty ended in another state."}, "notes": ["A learned potential took the relaxation's first steps, and DFT finished it. No distortion of lower symmetry was looked for, except any that an order of spins or orbitals brings, so the crystal may be unstable against one.", "The hull is built from a list of measured and predicted phases of these elements, in the same method. Most of those were relaxed by a learned potential and then loosely by DFT, which in a few left the potential's cell as it was.", "A label such as Na1 counts that element's sites, in the structure's order.", "The formation energy is relative to bcc Na, tetragonal In, α-Ga and orthorhombic S₈.", "Our list of phases has no other structure of this formula, so none was compared.", "The gap in r²SCAN is typically 20 to 30% too narrow, by our tests."], "caution": "Some of these results are doubtful; see the notes after them.", "structure": {"cell": {"a": 7.545, "c": 19.862}, "sites": [["Na", "3a", 0, 0, 0], ["Na", "9e", 0.5, 0, 0], ["In", "9d", 0.5, 0, 0.5], ["Ga", "3b", 0, 0, 0.5], ["S", "6c", 0, 0, 0.2404], ["S", "18h", 0.1602, 0.8398, 0.5715]], "relaxed_in": "r²SCAN", "before_relaxation": {"source": "a calculated one from the Alexandria database", "space_group": "R-3m", "cell": {"a": 7.602, "c": 20.095}, "sites": [["Na", "3a", 0, 0, 0], ["Na", "9e", 0.5, 0, 0], ["In", "9d", 0.5, 0, 0.5], ["Ga", "3b", 0, 0, 0.5], ["S", "6c", 0, 0, 0.2402], ["S", "18h", 0.1602, 0.8398, 0.5714]]}}, "values": {"formation_energy_eV_per_atom": -1.071, "energy_above_hull_meV_per_atom": 43, "cohesive_energy_eV_per_atom": 3.44, "band_gap_eV": 1.85, "density_g_per_cm3": 3.88, "volume_Å3_per_atom": 20.4, "magnetic_order": "none", "dimensions_of_bonding": 3, "is_polar": false, "nearest_neighbours_Å": {"Ga–S": 2.53, "In–S": 2.63, "Na–S": 2.85}, "neighbours": {"Na1": "6 S at 2.95 Å [NaS₆ octahedron, angles 83 to 97°]", "Na2": "6 S at 2.85 Å [NaS₆ octahedron, angles 79 to 101°]", "In": "6 S (2 at 2.63 and 4 at 2.64 Å) [InS₆ octahedron, angles 84 to 96°]", "Ga": "6 S at 2.53 Å [GaS₆ octahedron]", "S1": "3 In at 2.63 Å and 3 Na at 2.85 Å", "S2": "1 Ga at 2.53 Å, 2 In at 2.64 Å and 3 Na (2 at 2.85 and 1 at 2.95 Å)"}, "shortest_distances_of_other_pairs_Å": {"Na–Na": 3.77, "In–In": 3.77, "In–Ga": 3.77, "Na–In": 3.96, "Na–Ga": 3.96}, "lowest_mixture_of_other_formulas": [{"formula": "NaInS2", "space_group": "R-3m", "share_of_atoms": 0.75, "formation_energy_eV_per_atom": -1.107, "structure_is_from": "the Materials Project"}, {"formula": "NaGaS2", "space_group": "I-42d", "share_of_atoms": 0.25, "formation_energy_eV_per_atom": -1.134, "structure_is_by_analogy": true}], "energy_above_that_mixture_meV_per_atom": 43}, "notes_on_the_results": {"notes": ["Through its 6 S, Na1 shares edges with 6 Na and 6 In, and corners with 6 Ga. Through its 6 S, Na2 shares edges with 6 Na, 4 In and 2 Ga, and corners with 6 In. Through its 6 S, In shares edges with 6 Na, 4 In and 2 Ga, and corners with 6 Na. Through its 6 S, Ga shares edges with 6 Na and 6 In, and corners with 6 Na.", "No moments survive from a start with parallel spins.", "Whether the band gap is direct is left open, since the calculated cell is nearly 4 copies of a smaller one, whose bands it folds together."]}, "run_times": {"relaxation_and_ground_state": ["The learned potential PET-MAD, first guess at the structure, which DFT may not use (16 atoms): 7 s on 4 vCPUs (AMD EPYC).", "r²SCAN single point, 2 runs (16 atoms): 11 s (3×3×3 k-mesh, spin-polarised) and 15 s (5×5×5 k-mesh) on 4 vCPUs (Intel Xeon).", "r²SCAN relaxation (16 atoms, 3×3×3 k-mesh, 5 steps): 12 s on 4 vCPUs (Intel Xeon).", "r²SCAN single point with band energies, 3 runs (16 atoms, 3×3×3 k-mesh): from 8 s (bands at 11 k-points) to 19 s (bands at 40 k-points) on 4 vCPUs (Intel Xeon), summing to 38 s.", "Together these used 5.5 vCPU-minutes."]}}